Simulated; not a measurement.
{"formula": "MgCu6Zn6", "space_group": "Immm", "property": "plasma frequency and Fermi velocity", "method": {"name": "r²SCAN", "program": "The DFT code and BoltzTraP2 26.3.1", "known_error": "In our tests on 28 metals, its plasma frequencies missed the measured ones by 13% in the median and were mostly too high, most of all in the magnets Fe and FeSn, at 1.7 and 2.6 times the measured."}, "notes": ["BoltzTraP2 interpolated the bands from 4508 irreducible k-points. The sums over the Fermi surface are at 300 K, without spin–orbit coupling. The plasma frequency is Drude's, unscreened. All electrons are taken to have one mean free path λ, which isn't calculated. Correlations that make electrons heavier are left out."], "structure": {"cell": {"a": 4.919, "b": 8.368, "c": 8.523}, "sites": [["Mg", "2a", 0, 0, 0], ["Cu", "4h", 0, 0.2717, 0.5], ["Cu", "8k", 0.25, 0.25, 0.25], ["Zn", "4g", 0, 0.3414, 0], ["Zn", "4i", 0, 0, 0.3473], ["Zn", "4j", 0.5, 0, 0.1943]], "relaxed_in": "r²SCAN", "starting_structure": "a calculated one from the Alexandria database"}, "values": {"plasma_frequency_eV": 6.71, "rms_fermi_velocity_1e5_m_per_s": 9.34, "resistivity_times_mean_free_path_1e-16_ohm_m2": 10.7, "lowest_plasma_frequency_eV": 6.5, "highest_plasma_frequency_eV": 7.1, "resistivity_times_mean_free_path_along_best_axis_1e-16_ohm_m2": 9.87, "resistivity_times_mean_free_path_along_worst_axis_1e-16_ohm_m2": 11.2}, "ground_state": {"method": "r²SCAN", "program": "dft", "energy_above_hull_meV_per_atom": 28, "magnetic_order": "none"}, "notes_on_the_results": {"notes": ["The plasma frequency is 7.10 eV along b, 6.52 along a and 6.50 along c, with a root mean square of 6.71. On their own k-mesh, these sums have 0.27 states per eV and atom at the Fermi level.", "The resistivity times λ is 9.87 × 10⁻¹⁶ Ω m² along b, 11.1 along a and 11.2 along c, with a harmonic mean of 10.7."]}, "run_times": {"this_property": ["r²SCAN single point with band energies, 14 runs (13 atoms, 256 k-points): from 12 s (bands at 89 k-points) to 43 s (bands at 902 k-points) on 16 vCPUs, summing to 6.2 min.", "BoltzTraP2, band interpolation and Boltzmann transport, 4 runs (13 atoms, 6 bands): from 11 s (200 irreducible k-points) to 23 s (1,408 irreducible k-points) on 4 vCPUs (AMD EPYC), summing to 59 s.", "BoltzTraP2, band interpolation and Boltzmann transport (13 atoms, 6 bands, 4,508 irreducible k-points): 95 s on 32 vCPUs (AMD EPYC).", "Together these used 2.6 vCPU-hours."]}}